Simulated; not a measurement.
{"property": "migration barrier of a dopant or an impurity", "host": "HfSiO4", "host_structure": "zircon-type", "guest": "Cu", "defect": "interstitial Cu", "charge": 1, "unpaired_electrons": 0, "choice_of_charge": "A rough first look in r²SCAN tried the charges +2, +1 and 0. This one was taken as the lowest of those over part of the gap. It needn't be the stable one at a given Fermi level.", "definition": "The highest point of the lowest path that was found on which the guest can travel without end in at least one direction, counted from the defect's lowest form (a form is a relaxed local minimum), at a fixed charge and spin. As for diffusion in equilibrium, the path needn't pass through that form, though a guest that starts there has to get out of it first. The guest may take a host atom's site while that atom stays beside it (within 3.3 Å for the lowest form, unless the path has a lower one, and about 4.7 Å on the way, or 0.3 Å more in the larger cell). It leaves out the energy to form the defect, and any trapping at others.", "method": "Plane-wave PAW DFT in our DFT code, on the host's r²SCAN lattice, with the supercell fixed and all atoms free. Forms were relaxed from many starts and joined by climbing-image elastic bands, in r²SCAN at 420 eV, in 96 sites with one mean-value k-point. The search then went on from its low forms and hops in 324 sites with the Γ point. In all it took 51 relaxations and 34 bands in r²SCAN. r²SCAN's barrier is from single points on the deciding structures, at 520 eV with one mean-value k-point. HSE06's adds to each of those the change from r²SCAN to HSE06 in the 96-site cell, where both relaxed the forms and the bands. HSE06 had no search of its own. The barrier has no spin polarisation. Single points at 420 eV, with the searches' k-points, then tested the lowest form and the highest saddle against r²SCAN's triplet and, if that lay under 2.5 eV above, against a start with opposite spins. Warnings about magnetism can come from those. A charged cell has a uniform background, and no correction, which would nearly cancel in a barrier. There is no zero-point, thermal, spin–orbit or added dispersion term.", "known_errors": "Against measured barriers of interstitials, r²SCAN missed 13 in covalent semiconductors, mostly silicon, by 0.11 eV on average (at worst 0.75 too low); 5 of H, Li and He in TiO₂, SnO₂ and In₂O₃ by 0.42 eV on average (at worst 1.15 too low); and 10 loosely measured ones, most in nitrides, by 0.43 eV on average (at worst 1.15 too low). HSE06 did about as well. None was of a halogen or in HfO₂, ZrO₂ or Al₂O₃, and a measured barrier can include trapping or be along a harder direction. The search can miss a lower form or path. A second one, with other random starts and twice the effort, moved 3 of 97 barriers by over 0.1 eV. VASP, on the same structures, came within 0.02 eV of 18 r²SCAN barriers of closed-shell defects in hosts with a gap, on average, and 0.11 at worst.", "migration_barrier_eV": {"r2SCAN": 0.04, "HSE06": 0.05}, "r2SCAN_barrier_is_for_travel": "along [0 0 1]", "directions": {"about": "These are r²SCAN's as relaxed, and those by extent count from form A. Directions and planes are in the conventional cell, and stand for their equivalents, which together may span more dimensions than one path does. All but the lowest had a lighter search, and so are upper bounds.", "r2SCAN_barriers_by_extent_of_travel_eV": {"along [0 0 1]": 0.04, "in all three dimensions": 2.34}}, "path": {"about": "Structures and energies here are r²SCAN's as relaxed, before the final single points, and energies count from form A. A letter stands for all of a form's copies by symmetry, and a hop may be taken either way. Up to five of the lowest forms are listed, with those on the path. Other atoms than those named may lie well off their sites.", "forms": {"A": {"r2SCAN_energy_eV": 0.0, "is": "Cu between the sites. Nearest to the guest are 4 O at 1.94 to 2.05 Å and 1 Si at 2.42 Å."}}, "hops": [{"hop": 1, "between": ["A", "A"], "largest_moves": "Cu by 1.5 Å", "r2SCAN_energies_along_it_eV": [0.0, 0.01, 0.04, 0.02, 0.0], "is_the_highest": true}], "a_sequence_of_hops_that_repeats": [1], "at_the_highest_saddle": "Nearest to the guest are 2 O at 1.90 Å and 2 O at 2.14 to 2.15 Å."}, "r2SCAN_as_relaxed_by_sites_in_the_supercell_eV": {"96": 0.04, "324": 0.04, "96, for the larger cell's form and saddle": 0.04}, "structures": {"about": "The cells are the host's r²SCAN ones. The atoms are those within 4.5 Å of the guest, in Å from it, as r²SCAN relaxed them. The saddle needn't lie beside the lowest form.", "space_group": "I4_1/amd (141)", "conventional_cell_ang": [[6.582, 0.0, 0.0], [0.0, 6.582, 0.0], [0.0, 0.0, 5.971]], "supercell_ang": [[-9.872, 9.872, 8.957], [9.872, -9.872, 8.957], [9.872, 9.872, -8.957]], "lowest_form": ["Cu 0.00 0.00 0.00", "O 1.85 -0.37 -0.47", "O -0.37 1.85 0.45", "O -0.43 -1.70 1.04", "O -1.70 -0.42 -1.06", "Si -1.71 -1.71 -0.01", "Hf 1.82 1.82 -0.01", "O 1.72 0.49 1.88", "O 0.48 1.72 -1.90", "Si -1.63 1.74 1.50", "Si 1.74 -1.62 -1.52", "Hf 1.76 -1.64 1.52", "Hf -1.64 1.76 -1.54", "O -1.58 0.48 2.52", "O 0.48 -1.58 -2.54", "O 1.71 -2.80 -0.41", "O -2.81 1.72 0.39", "O -2.86 -1.65 1.10", "O -1.65 -2.85 -1.12", "O 0.49 -1.58 3.37", "Hf -1.62 -1.60 3.00", "O -1.59 0.49 -3.39", "Hf -1.61 -1.61 -3.02", "Si 1.71 1.70 2.97", "Si 1.70 1.71 -2.99", "O 1.75 2.93 1.90", "O 2.93 1.76 -1.92", "O 3.82 1.72 0.40", "O 1.72 3.83 -0.43", "O -1.64 2.93 2.59", "O 2.93 -1.63 -2.61", "O 3.79 -1.60 1.08", "O -1.61 3.80 -1.10", "O 0.48 1.71 4.03", "O 1.71 0.49 -4.05", "O 1.71 -3.68 1.91", "O -3.68 1.71 -1.93"], "highest_saddle": ["Cu 0.00 0.00 0.00", "O -0.41 1.84 0.30", "O -0.41 -1.84 -0.30", "O 1.75 -0.42 1.17", "O 1.75 0.42 -1.17", "O -1.62 -0.45 1.80", "O -1.62 0.45 -1.80", "Si -1.68 -1.72 0.77", "Si -1.68 1.72 -0.77", "Hf 1.81 1.75 0.78", "Hf 1.81 -1.75 -0.78", "O 0.49 1.65 2.62", "O 0.49 -1.65 -2.63", "Hf -1.62 1.68 2.27", "Hf -1.62 -1.68 -2.27", "Si 1.71 -1.66 2.24", "Si 1.71 1.66 -2.24", "O -2.84 1.67 0.35", "O -2.84 -1.67 -0.35", "O 1.73 -2.86 1.15", "O 1.73 2.86 -1.15", "O 0.48 -1.65 3.29", "O 0.48 1.65 -3.29", "O -1.66 -2.90 1.86", "O -1.66 2.89 -1.86", "O 3.81 1.66 0.34", "O 3.81 -1.66 -0.34", "O 1.72 3.76 1.17", "O 2.92 1.68 2.66", "O 1.72 -3.76 -1.17", "O 2.92 -1.68 -2.66", "Hf -1.60 -1.66 3.75", "Hf -1.60 1.66 -3.75", "Si 1.69 1.65 3.73", "Si 1.69 -1.65 -3.73", "O -1.59 0.43 4.14", "O -1.59 -0.43 -4.14", "O -1.61 3.73 1.83", "O -1.61 -3.73 -1.83"]}, "warnings_in_any_run_including_those_set_aside": {"cutoff_below_recommended": "The cutoff of 420 eV is below the recommended 500 eV.", "changed_orbitals": "An atom's p, d or f electrons moved to other orbitals or atoms between two SCF runs.", "barrier_in_doubt": "The path is highest at an end point, so it has no barrier, to the accuracy of force_tolerance."}, "run_times": ["a first look at one charge, with several r²SCAN relaxations side by side, in our DFT code (97 atoms): 488 s on 16 vCPUs (AMD EPYC).", "a stretch of the search, which is many r²SCAN relaxations and elastic bands, in our DFT code, 2 runs (97 to 325 atoms): 2,416 to 4,047 s each on 16 vCPUs (AMD EPYC).", "r²SCAN single point, in our DFT code, 2 runs (97 atoms): 24 to 29 s each on 16 vCPUs (AMD EPYC).", "r²SCAN single point, at the higher cutoff and on the finer mesh, in our DFT code, 2 runs (325 atoms): 178 to 191 s each on 16 vCPUs (AMD EPYC).", "relaxations in r²SCAN and then in HSE06, in our DFT code (97 atoms): 123 s on 16 vCPUs (AMD EPYC).", "elastic bands in r²SCAN and then in HSE06, with their ends' relaxations, in our DFT code (97 atoms): 475 s on 16 vCPUs (AMD EPYC).", "HSE06 single point, in our DFT code (97 atoms): 65 s on 16 vCPUs (AMD EPYC).", "r²SCAN single points that test a closed shell against spin-polarised states, in our DFT code, 3 runs (97 to 325 atoms): 66 to 356 s each on 16 vCPUs (AMD EPYC)."]}